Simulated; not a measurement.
{"formula": "MgHfIrZn", "space_group": "F-43m", "property": "Bader charges", "method": {"name": "r²SCAN, with Bader's analysis of the density", "program": "our DFT code", "known_error": "In our tests on over 100 crystals, our DFT code's and VASP's mean charges of an element differed by 0.01 e in the median, and by about 0.3 e at most, in perchlorates, where our DFT code's match a calculation with all the electrons."}, "notes": ["A Bader charge is not an oxidation state: in a salt it's usually smaller, and in an alloy it also counts how the atoms share the space.", "Our own script averages the atoms' charges, and gives any maximum of the density on a bond between two like atoms of a non-metal or metalloid to those atoms.", "Electrons between the atoms, as in an electride, count as an atom's unless the density has a maximum there.", "The values leave out spin–orbit coupling."], "values": {"mean_charges_e": {"Mg": 1.6, "Hf": 1.58, "Ir": -2.57, "Zn": -0.61}, "mean_basin_volumes_Å3": {"Mg": 5.3, "Hf": 13.8, "Ir": 29.4, "Zn": 17.6}}, "structure": {"cell": {"a": 6.415}, "sites": [["Mg", "4a", 0, 0, 0], ["Hf", "4b", 0.5, 0.5, 0.5], ["Ir", "4c", 0.25, 0.25, 0.25], ["Zn", "4d", 0.75, 0.75, 0.75]], "relaxed_in": "r²SCAN", "starting_structure": "a calculated one from the Alexandria database"}, "ground_state": {"method": "r²SCAN", "program": "our DFT code", "energy_above_hull_meV_per_atom": 76, "magnetic_order": "none"}, "run_times": {"this_property": ["Our DFT code, r²SCAN single point with Bader charges (4 atoms, 15×15×15 k-mesh): 17 s on 4 vCPUs (AMD EPYC)."]}}